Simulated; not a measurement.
{"formula": "TaNiSi", "space_group": "P2_1/m", "property": "Bader charges", "method": {"name": "r²SCAN, with Bader's analysis of the density", "program": "our DFT code", "known_error": "In our tests on over 100 crystals, our DFT code's and VASP's mean charges of an element differed by 0.01 e in the median, and by about 0.3 e at most, in perchlorates, where our DFT code's match a calculation with all the electrons."}, "notes": ["Sites are numbered by element in the order of the structure's list, and are given only where an element's atoms differ by 0.05 e or more.", "A Bader charge is not an oxidation state: in a salt it's usually smaller, and in an alloy it also counts how the atoms share the space.", "Our own script averages the atoms' charges, and gives any maximum of the density on a bond between two like atoms of a non-metal or metalloid to those atoms.", "Electrons between the atoms, as in an electride, count as an atom's unless the density has a maximum there.", "The values leave out spin–orbit coupling."], "caution": "The crystal's structure or ground state is in some doubt; see the notes after the results.", "values": {"mean_charges_e": {"Ta": 1.19, "Ni": -0.58, "Si": -0.61}, "charges_of_unlike_sites_e": {"Ta1": 1.24, "Ta2": 1.16, "Ta3": 1.18, "Ni1": -0.53, "Ni2": -0.67, "Ni3": -0.54, "Si1": -0.44, "Si2": -0.77, "Si3": -0.64}, "mean_basin_volumes_Å3": {"Ta": 13.8, "Ni": 12.2, "Si": 13.9}}, "structure": {"cell": {"a": 6.175, "b": 3.664, "c": 10.579, "beta": 90.65}, "sites": [["Ta", "2e", 0.014, 0.25, 0.2037], ["Ta", "2e", 0.5185, 0.25, 0.1171], ["Ta", "2e", 0.6469, 0.25, 0.4252], ["Ni", "2e", 0.0099, 0.25, 0.5891], ["Ni", "2e", 0.1607, 0.25, 0.9533], ["Ni", "2e", 0.643, 0.25, 0.7029], ["Si", "2e", 0.2252, 0.25, 0.4104], ["Si", "2e", 0.2794, 0.25, 0.7464], ["Si", "2e", 0.7804, 0.25, 0.922]], "relaxed_in": "r²SCAN", "starting_structure": "a calculated one from the Alexandria database"}, "ground_state": {"method": "r²SCAN", "program": "our DFT code", "energy_above_hull_meV_per_atom": 48, "magnetic_order": "none"}, "notes_on_the_results": {"notes": ["The remaining notes are on the crystal's structure and ground state.", "The crystal lies 48 meV per atom above another structure of this formula, one from the Materials Project in space group Pnma."]}, "run_times": {"this_property": ["Our DFT code, r²SCAN single point with Bader charges (18 atoms, 360 k-points): 52 s on 16 vCPUs (Intel Xeon)."]}}